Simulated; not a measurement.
{"formula": "YBiO2S", "space_group": "P3m1", "property": "second-order optical susceptibility", "method": {"name": "r²SCAN perturbation theory to third order, for the electrons at low frequency with the ions held", "program": "The DFT code, with our own scripts for the figures over directions", "known_error": "In our tests on 17 crystals with gaps over 1.5 eV in r²SCAN, a main entry was typically 15% from the one measured with infrared light and at worst 3 times it, in NaNO₂, and small entries were far rougher."}, "notes": ["The response has local fields but no excitons, and keeps r²SCAN's own gap, which is about 3.2 eV on its k-mesh, though a mesh can miss the band edges.", "d is half of χ⁽²⁾, in Voigt's notation with x along a and z along c. Symmetry, and Kleinman's at low frequency, gives the entries that aren't listed, and all change sign in the inverted crystal.", "A powder's d is Kurtz and Perry's root mean square over orientations, which ignores phase matching. The largest d is a size, without its sign.", "If spin–orbit coupling, which this response leaves out, makes the real gap narrower than r²SCAN's is without it, the electrons' response is probably larger.", "Where a cation has a lone pair, as Pb, Bi and Sn can, r²SCAN can greatly overstate the polar distortion, as it did in PbTiO₃ and Sn₂P₂S₆.", "The tests that give the known error had no compound of Bi.", "The remaining notes are on the crystal's structure and ground state.", "Without spin–orbit coupling, the gap in r²SCAN of a compound of Pb, Bi or Po can be far wider than the real one, as it is in PbTe and Bi₂Te₃.", "With spin–orbit coupling a gap in r²SCAN is usually too narrow, so it needn't be nearer the real one than the gap without."], "values": {"powder_d_pm_per_V": 20.7, "largest_d_with_pump_and_harmonic_polarised_alike_pm_per_V": 30.9, "light_polarised_for_that_d": "at θ = 64° from z and φ = −30° from x", "d_pm_per_V": {"d31": 17.6, "d22": 17.0, "d33": -1.91}, "refractive_indices_for_light_polarised": {"across c": 2.557, "along c": 2.573}, "miller_ratio_pm_per_V": 0.12}, "structure": {"cell": {"a": 3.868, "c": 6.74}, "sites": [["Y", "1a", 0, 0, 0], ["Bi", "1b", "1/3", "2/3", 0.4373], ["O", "1a", 0, 0, 0.3376], ["O", "1b", "1/3", "2/3", 0.0901], ["S", "1c", "2/3", "1/3", 0.733]], "relaxed_in": "r²SCAN", "starting_structure": "a calculated one from the Open Quantum Materials Database"}, "ground_state": {"method": "r²SCAN", "program": "dft", "energy_above_hull_meV_per_atom": 61, "magnetic_order": "none"}, "notes_on_the_results": {"notes": ["Miller's ratio is the powder's d over the cube of the mean linear susceptibility. The run bounds its own numerical error at 0.02 pm/V in an entry of d."]}, "run_times": {"this_property": ["r²SCAN DFPT Raman tensors and χ⁽²⁾ with their ground state (5 atoms, 48 k-points, 405-point k-mesh for the density and further k-points of its own for the field's response): 28 s on 16 vCPUs (Intel Xeon)."]}}